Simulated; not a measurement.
{"formula": "Mg3IrO6", "space_group": "R-3", "property": "magnetic ground state among collinear orders", "method": {"name": "r²SCAN", "program": "dft", "known_error": "On insulators without a U in our tests, it told rightly whether a magnet has a net moment or is an antiferromagnet in 124 of 135, missed measured ordered moments by 0.4 μB on average, and gave an order to 9 of 22 that really have none."}, "notes": ["The moments are spins alone, and a site's is that within a sphere whose radius is about 0.4 of its atom's shortest bond. That holds only a third to three quarters of a 4d or 5d ion's spin.", "A label such as Ir1 counts that element's sites, in the structure's order.", "The values with spin–orbit coupling rest on a further run, with no atom moved and the spins started along c. All the others leave it out.", "With spin–orbit coupling a gap in r²SCAN is usually too narrow, so it needn't be nearer the real one than the gap without.", "The magnetic orders were compared without spin–orbit coupling, which is strong on Ir, and can change which is lowest."], "caution": "Some of these results are doubtful; see the notes after them.", "structure": {"cell": {"a": 8.58, "c": 10.181}, "sites": [["Mg", "18f", 0.0423, 0.2677, 0.2072], ["Ir", "3a", 0, 0, 0], ["Ir", "3b", 0, 0, 0.5], ["O", "18f", 0.024, 0.1868, 0.8837], ["O", "18f", 0.0241, 0.2005, 0.3991]], "relaxed_in": "r²SCAN", "starting_structure": "a calculated one from the Alexandria database"}, "values": {"magnetic_order": "ferrimagnetic", "kind_of_order_is_decided_in_this_method": true, "net_moment_μB_per_formula_unit": 0.0, "site_moments_μB": {"Ir1": 1.16, "Ir2": -1.18, "O1": 0.15, "O2": -0.14}, "with_spin_orbit": {"sizes_of_spin_moments_μB": {"Ir": 1.1}}, "without_it_on_the_same_k_points": {"sizes_of_spin_moments_μB": {"Ir": 1.17}}, "list_of_orders": [{"order": "the ground state's order (spins opposed in all of the Ir1–Ir2 pairs at 5.09 Å, all at 5.24 Å and none of the Ir1–Ir1 pairs at 6.01 Å)", "energy_meV_per_magnetic_atom": -59}, {"order": "spins opposed in half of the Ir1–Ir2 pairs at 5.09 Å, half at 5.24 Å and all of the Ir1–Ir1 pairs at 6.01 Å", "energy_meV_per_magnetic_atom": -39}, {"order": "spins opposed in all of the Ir1–Ir2 pairs at 5.09 Å, 1/3 at 5.24 Å and 2/3 of the Ir1–Ir1 pairs at 6.01 Å", "energy_meV_per_magnetic_atom": -38}, {"order": "parallel spins", "energy_meV_per_magnetic_atom": 0}]}, "ground_state": {"method": "r²SCAN", "program": "dft", "energy_above_hull_meV_per_atom": 27}, "notes_on_the_results": {"notes": ["By their coarse meshes of k-points, the list's energies can be several meV off.", "Its opposed Ir moments are equal, as in an antiferromagnet, and it counts as ferrimagnetic only because no symmetry relates their sites. Spins are opposed in all of the Ir1–Ir2 pairs at 5.09 Å and in all at 5.24 Å.", "This is the lowest state found from nine collinear starts. The list's distances and energies, per Ir, are from rougher runs with fewer k-points, on the structure relaxed from parallel spins. With the two compared states relaxed and with the full k-points, this state lies 60 meV per Ir below parallel spins. The list leaves out further states, from −35 up.", "Without a U, the gap in r²SCAN of a compound with moments on an open d shell can be several times too narrow."]}}